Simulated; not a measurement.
{"formula": "K3VF6", "space_group": "C2/m", "property": "relaxed structure and formation energy", "method": {"name": "r²SCAN+U (U = 1 eV on V)", "program": "dft", "known_error": "On oxides and halides with a U in our tests, it missed measured formation enthalpies by 0.03 eV per atom and volumes by 1% on average. Its competing phases and elements may have used one too. Put on one zero, their energies agreed within 0.13 meV per atom in nine of ten, but about one magnetic run in fifty ended in another state."}, "notes": ["A learned potential took the relaxation's first steps, and DFT finished it. No distortion of lower symmetry was looked for, except any that an order of spins or orbitals brings, so the crystal may be unstable against one.", "The hull is built from a list of measured and predicted phases of these elements, in the same method. Most of those were relaxed by a learned potential and then loosely by DFT, which in a few left the potential's cell as it was.", "The energies of the metals with a U, and of O₂, F₂ and Cl₂, each have a shift that is fitted to measured formation enthalpies.", "In our tests on fluorides of Cr and Co, the method favoured the metal's higher valence by about 0.2 eV per metal atom, which bears on the energy above the hull.", "A label such as K1 counts that element's sites, in the structure's order.", "The formation energy is relative to bcc K, V's fitted energy and F₂'s fitted energy.", "In our tests on five chlorides and bromides, the gap in r²SCAN with a U was up to 1.5 eV too narrow. We have tested no fluoride, whose gap may be several eV too narrow.", "r²SCAN+U can choose the wrong magnetic order, or give one to a crystal that really has none.", "With a U, an order of the d orbitals can distort a crystal far more than it really does."], "caution": "Some of these results are doubtful; see the notes after them.", "structure": {"cell": {"a": 10.429, "b": 6.074, "c": 6.266, "beta": 123.52}, "sites": [["K", "2a", 0, 0, 0], ["K", "4i", 0.241, 0, 0.7279], ["V", "2d", 0, 0.5, 0.5], ["F", "4i", 0.2918, 0, 0.1943], ["F", "8j", 0.0577, 0.2744, 0.347]], "relaxed_in": "r²SCAN+U (U = 1 eV on V)", "before_relaxation": {"source": "a calculated one from the Materials Cloud three-dimensional crystals database, as copied in the data set Massive Atomic Diversity", "space_group": "Fm-3m", "cell": {"a": 8.763}, "sites": [["K", "4a", 0, 0, 0], ["K", "8c", 0.25, 0.25, 0.25], ["V", "4b", 0.5, 0.5, 0.5], ["F", "24e", 0.2801, 0, 0]]}}, "values": {"formation_energy_eV_per_atom": -3.164, "energy_above_hull_meV_per_atom": 5, "band_gap_eV": 1.86, "gap_is_direct": true, "least_direct_gap_eV": 1.86, "density_g_per_cm3": 2.83, "volume_Å3_per_atom": 16.54, "magnetic_order": "ferromagnetic", "kind_of_order_is_decided_in_this_method": false, "net_moment_μB_per_formula_unit": 2.0, "dimensions_of_bonding": 3, "is_polar": false, "nearest_neighbours_Å": {"V–F": 1.95, "K–F": 2.53}, "neighbours": {"K1": "6 F (4 at 2.53 and 2 at 2.58 Å) [KF₆ octahedron, angles 82 to 98°]", "K2": "9 F (5 at 2.66 to 2.76 and 4 at 3.12 to 3.33 Å) [3 more F at 3.66 to 3.70 Å]", "V": "6 F at 1.95 Å [VF₆ octahedron]", "F1": "1 V at 1.95 Å and 4 K (1 at 2.58, 1 at 2.67 and 2 at 3.12 Å)", "F2": "1 V at 1.95 Å and 4 K (3 at 2.53 to 2.76 and 1 at 3.33 Å)"}, "shortest_distances_of_other_pairs_Å": {"K–V": 3.69, "K–K": 3.74}, "lowest_mixture_of_other_formulas": [{"formula": "K2VF5", "space_group": "C2/c", "share_of_atoms": 0.8, "formation_energy_eV_per_atom": -3.193, "structure_is_by_analogy": true}, {"formula": "KF", "space_group": "Fm-3m", "share_of_atoms": 0.2, "formation_energy_eV_per_atom": -2.939, "structure_is_from": "the Materials Project"}], "energy_above_that_mixture_meV_per_atom": -21}, "measured": ["Measured on K3VF6 (phase not stated): formation enthalpy -3026 kJ/mol (single crystal, 298 K).", "Measured on K3VF6 (phase not stated): formation enthalpy -3026 kJ/mol, or -3.136 eV/atom (single crystal, 298 K)."], "notes_on_the_results": {"notes": ["The lowest orders that were compared lie within 1 meV per magnetic atom of each other, so in this method the crystal would order only below about 10 K, if at all, unless other pairs of spins couple more strongly.", "In a separate calculation of its elastic constants at 0 K, a strain lowered the structure's energy, so it came out mechanically unstable. These values are for it undistorted.", "The crystal's relaxation moved far from the starting structure.", "The crystal's relaxation began in space group Fm-3m with 10 atoms in the primitive cell, and didn't keep that symmetry.", "The crystal lies 5 meV per atom above another structure of this formula, one built by analogy in space group P2_1/c. That structure has a formation energy of −3.169 eV per atom and 16.4 Å³ per atom, and is listed with 20 atoms in its primitive cell. On its own mesh of k-points, that structure's gap is 1.9 eV in r²SCAN+U (a full calculation may find another magnetic order, and a gap that differs by about 1 eV).", "The magnetic order is undecided, since the lowest states are too close to rank with confidence.", "Occupations of the d shells' natural orbitals, out of 1 for each spin, with U = 1 eV on V: V, majority 0.99 × 2, 0.20 × 2, 0.11 and minority 0.18 × 2, 0.09, 0.07 × 2.", "The electrons with a U may settle in several states, and this is the lowest that a search found in this cell. The orbitals with a U have less symmetry than the starting structure, and the atoms were free to follow.", "The band gap is direct, at the zone-boundary point k = (1, 0, 0). Both edges of the gap belong to the majority spin. The conduction bands are as low at Γ, to within 0.01 eV. Here k is in the reciprocal axes of the conventional cell."]}, "run_times": {"relaxation_and_ground_state": ["r²SCAN+U single point, 2 runs (10 atoms, 4×4×4 k-mesh, spin-polarised): 13 to 14 s each on 4 vCPUs (AMD EPYC).", "r²SCAN+U search for the lowest filling of the orbitals, 3 runs (10 atoms, spin-polarised, light settings): from 9 s (16 k-points) to 70 s (3×3×3 k-mesh) on 4 vCPUs (AMD EPYC), summing to 2.3 min.", "r²SCAN+U single point, 16 runs: from 7 s (10 atoms, 60 k-points, light settings) to 25 s (10 atoms, 4×4×4 k-mesh, spin-polarised) on 4 vCPUs (AMD EPYC), summing to 3.2 min.", "r²SCAN+U single point, 4 runs (spin-polarised): from 8 s (20 atoms, 32 k-points, light settings) to 38 s (20 atoms, 108 k-points) on 16 vCPUs, summing to 65 s.", "r²SCAN+U relaxation, 3 runs (10 atoms, 4×4×4 k-mesh, spin-polarised): from 13 s (2 steps) to 42 s (9 steps) on 4 vCPUs (AMD EPYC), summing to 82 s.", "r²SCAN+U relaxation (10 atoms, 60 k-points, spin-polarised, 2 steps): 14 s on 16 vCPUs (AMD EPYC).", "r²SCAN+U single point with band energies, 2 runs (10 atoms, 6×6×6 k-mesh, spin-polarised): 11 s (bands at 10 k-points) and 18 s (bands at 116 k-points) on 16 vCPUs (AMD EPYC).", "Together these used 58 vCPU-minutes."]}}